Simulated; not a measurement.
{"film": "amorphous In–Zn oxide (In:Zn = 1:3)", "defect": "an oxygen vacancy", "method": "Plane-wave PAW DFT in VASP 6.6.1, with the potentials In_d, Ga_d_GW, Zn, O and H, at 450 eV, in a periodic amorphous cell of about 72 metal atoms, made self-consistent at the one k-point (¼, ¼, ¼). Each run begins with a rough one in PBEsol, which in a charged cell gives a BRMIX warning, as it starts from neutral atoms. Every run is a single point at a structure that r²SCAN relaxed in our DFT code, in a cell that a learned potential had quenched. A defect's structure is a minimum from a search about one site. It needn't be the lowest there, nor its charge the stable one. The cell has one defect for about 100 O, and a uniform background cancels any charge. Its O are matched to the perfect film's by the least movement, which also names any vacant site, and a distance from the defect is from the nearest of that site and its H. r²SCAN and LAK are meta-GGAs, and HSE06 is a screened hybrid. A quadrupole coupling, as NMR sees it, is C_Q = eQV_zz/h, where V_zz is the largest principal value in size of the electric field gradient at the nucleus, with the atoms at rest and no spin. η is that tensor's asymmetry, from 0 to 1, and near 1 the sign of C_Q means little. Q is 2.85783 for ²H, −25.58 for ¹⁷O, 772 for ¹¹⁵In, 107 for ⁷¹Ga and 122 for ⁶⁷Zn, in mb (Pyykkö, Mol. Phys. 116, 1328, 2018), the last good to 8%. The cores are frozen, so their polarisation is left out. The atoms described are any H, any hydroxyl's O, the nearest metal to any H on metal and, where electrons are trapped, the nearby metal or pair of metals whose spheres gain most s electrons in r²SCAN. Beside an H, those must also match the metals that hold the electrons in our DFT code. If that leaves no O or no metal, the most changed one is added, which is that within 4 Å whose 1s level the defect moves most, up or down. In, Ga and Zn count as bonded to O within 2.65, 2.35 and 2.5 Å, and to H within 2.45, 2.2 and 2.25, and H to O within 1.3.", "film's_making": "The film is modelled by 7 cubic, periodic and stoichiometric cells of 153 atoms, with no surface and no hydrogen of their own. A learned potential cooled each from a melt, at 30 K/ps from 1,900 to 700 K, at no pressure. Most compositions were cooled more slowly, but those like this one then tend to crystallise. 3 more of this film's cells were dropped for beginning to crystallise. r²SCAN relaxed the cells to zero pressure, though a cube keeps a shear stress of about 1 GPa, and aged them: it put a vacancy (neutral, and +2) or a proton at each O, or a hydride beside each metal atom, relaxed, undid that and relaxed again, and kept any form that was over 0.04 eV lower with no O–O or metal–metal bond. A wider search can still find lower ones. A sputtered or ALD film isn't made so, and its structure may differ.", "known_errors": "Against PySCF's r²SCAN with all electrons in 11 small molecules, the gradients at In, Ga and Zn were on average 10 to 12% too small with the usual potentials, and 2 to 4% with semicore ones, which free the next s and p shells. With either they were about 4% too small at O, and 3% too large at H. In four cells of amorphous InGaZnO₄, semicore potentials raised In's by 10%, Ga's by 9% and Zn's by 4%. No value here is corrected for that. In five defects' cells with the usual potentials, a cutoff of 600 eV or four k-points moved an element's in r²SCAN by under 1% on average. No larger cell was tried, and no second code has repeated a film.", "lab_check": "Against seven measured couplings of Zn, Ga and O in crystalline oxides and hydroxides, r²SCAN's median miss was 20%, which misses our bar of 15%, LAK's 20% and HSE06's 18%. r²SCAN's were 20 to 26% too small at three Ga, 43% at the one Zn, and up to 17% too large at three O. With semicore potentials, which we tried afterwards, its median miss was 18%. We found none at In or H, or in a film.", "series": "Quadrupole couplings: oxygen vacancies in amorphous In–Zn oxide (In:Zn = 1:3)", "cell": {"name": "cell 5, site 72", "atoms_with_no_defect": "In18 Zn54 O81", "side_Å": 12.4, "film's_density_g/cm³": 6.03}, "charge": "+2", "metals_about_the_vacant_site_in_the_perfect_film": "Zn4", "atoms_within_4_Å_of_the_defect_or_described_below,_by_their_numbers_in_this_cell,_xyz_in_Å": "the vacant site: 0.00 0.00 0.00; Zn 59: 1.04 1.40 -1.42; Zn 37: 1.78 -0.58 1.47; O 102: 1.07 -0.59 -2.22; Zn 39: -2.45 0.16 0.65; Zn 50: 0.78 -2.35 -1.32; O 126: 1.85 -2.15 0.28; O 151: 1.02 2.87 -0.05; O 79: -2.34 -1.20 2.01; O 114: 1.91 1.13 2.51; O 133: -3.12 0.81 -0.98; O 135: -0.22 1.87 -2.88; O 119: 0.92 -1.37 3.03; Zn 56: -0.41 -0.03 -3.49; O 140: -2.44 1.70 1.96; Zn 58: -2.40 -2.19 -1.76; O 146: -0.84 -3.35 -1.47; Zn 52: -0.96 -1.41 3.38; O 74: 3.73 -0.18 0.89; O 112: 2.93 1.85 -1.66; O 143: -2.18 -0.90 -3.15", "nuclei": [{"nucleus": "¹⁷O of atom 102", "is": "the most changed O within 4 Å", "neighbours_(and_how_many_O_each_metal_has)": "Zn at 1.97 Å (4 O), Zn at 2.00 Å (4 O), Zn at 2.03 Å (4 O), Zn at 2.15 Å (4 O)", "from_the_defect_Å": 2.53, "in_the_perfect_film": "Zn at 1.88 Å (4 O), Zn at 1.95 Å (4 O), Zn at 1.96 Å (4 O)", "moved_from_there_Å": 0.35, "in_the_perfect_film_in_r²SCAN": {"C_Q_MHz": 3.38, "η": 0.61}, "C_Q_MHz": {"r²SCAN": -2.09, "LAK": -1.96, "HSE06": -2.2}, "η": {"r²SCAN": 0.65, "LAK": 0.67, "HSE06": 0.64}}, {"nucleus": "⁶⁷Zn of atom 39", "is": "the most changed metal within 4 Å", "neighbours": "O at 1.87, 1.92, 2.03 and 2.48 Å; nearest metal In at 2.77 Å", "from_the_defect_Å": 2.54, "in_the_perfect_film": "O at 1.96, 1.98, 2.05 and 2.09 Å; nearest metal In at 2.99 Å", "moved_from_there_Å": 0.59, "in_the_perfect_film_in_r²SCAN": {"C_Q_MHz": 18.5, "η": 0.36}, "C_Q_MHz": {"r²SCAN": 39.6, "LAK": 40.2, "HSE06": 40.7}, "η": {"r²SCAN": 0.85, "LAK": 0.83, "HSE06": 0.92}}], "other_atoms_within_4_Å": {"columns": "the atom (and its neighbours), its distance from the defect in Å, C_Q in MHz in the perfect film in r²SCAN, the same here in r²SCAN, LAK and HSE06, and η here in r²SCAN", "rows": ["Zn 59 (4 O) 2.25 13.0 25.5 25.9 25.9 0.41", "Zn 37 (4 O) 2.38 17.9 46.5 47.4 46.8 0.08", "Zn 50 (4 O) 2.81 13.8 34.7 35.4 35.2 0.53", "O 126 (InZn3, was InZn2) 2.85 -4.88 4.54 4.35 4.69 0.10", "O 151 (In2Zn2) 3.05 -2.48 2.85 2.70 2.93 0.72", "O 79 (InZn3) 3.31 -1.80 2.48 2.37 2.57 0.90", "O 114 (InZn3) 3.35 2.13 1.84 1.84 1.90 0.83", "O 133 (InZn3) 3.37 2.70 3.24 3.17 3.32 0.70", "O 135 (InZn3) 3.44 -2.09 -2.19 -2.11 2.29 0.99", "O 119 (Zn4) 3.44 1.12 -1.40 -1.25 -1.49 0.69", "Zn 56 (4 O) 3.51 13.5 -15.2 -15.5 -15.9 0.23", "O 140 (InZn3) 3.56 1.30 -1.45 -1.34 1.47 0.87", "Zn 58 (4 O) 3.69 21.0 -25.9 -26.3 -27.3 0.95", "O 146 (Zn4) 3.76 -2.34 2.08 2.10 2.06 0.72", "Zn 52 (4 O) 3.79 23.9 24.2 24.6 24.7 0.70", "O 74 (InZn3) 3.84 1.62 -2.48 -2.33 -2.64 0.65", "O 112 (InZn3) 3.84 3.18 -2.36 -2.24 -2.48 0.94", "O 143 (Zn4) 3.94 -1.81 -1.80 -1.71 -1.89 0.57"]}, "run_times": ["r²SCAN ground state, with core levels and field gradients, in VASP, 2 runs (152 to 153 atoms): 447 to 571 s each on 16 vCPUs (AMD EPYC, Intel Xeon).", "LAK ground state, with core levels and field gradients, in VASP (152 atoms): 525 s on 16 vCPUs (AMD EPYC).", "HSE06 ground state, with core levels and field gradients, in VASP (152 atoms): 2,117 s on 16 vCPUs (Intel Xeon)."]}